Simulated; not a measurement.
{"formula": "NaBaLaH6", "space_group": "P3", "property": "spin–orbit splittings at the band edges", "method": {"name": "r²SCAN with spin–orbit coupling", "program": "dft", "known_error": "In our tests on 11 semiconductors with no atom heavier than tellurium, r²SCAN's split-off energies were typically 5% under the measured ones (in Carrier and Wei, arXiv:cond-mat/0403409), while its gaps are usually too narrow, and its spin splittings have had only one test against measurement (Sakano et al., arXiv:1205.3005)."}, "notes": ["The bands, and so the gap, were made self-consistent with spin–orbit coupling, with no atom moved.", "Coordinates of k are in the reciprocal axes of the conventional cell.", "The remaining notes are on the crystal's structure and ground state.", "The gap in r²SCAN is typically 20 to 30% too narrow, by our tests."], "values": {"r²SCAN_gap_without_the_coupling_eV": 3.05, "r²SCAN_gap_with_the_coupling_eV": 2.95, "valence_top_at": "Γ", "conduction_bottom_at": "near k = (0.33, 0.33, 0.31)", "valence_spin_splitting_meV": 0, "valence_spin_splitting_coefficient_α_eV_Å": 0.09, "conduction_spin_splitting_meV": 11}, "structure": {"cell": {"a": 6.298, "c": 3.982}, "sites": [["Na", "1a", 0, 0, 0], ["Ba", "1b", "1/3", "2/3", 0.2386], ["La", "1c", "2/3", "1/3", 0.719], ["H", "3d", 0.0588, 0.6898, 0.7375], ["H", "3d", 0.4088, 0.1242, 0.2125]], "relaxed_in": "r²SCAN", "starting_structure": "a calculated one, made by putting other elements into a structure from the Materials Project or the Crystallography Open Database and relaxing it with the learned potential PET-OMat"}, "ground_state": {"method": "r²SCAN", "program": "dft", "energy_above_hull_meV_per_atom": 25, "magnetic_order": "none"}, "notes_on_the_results": {"notes": ["Without the coupling, neither edge is a threefold level that lies clear of the other bands, so no split-off energy is given.", "Spins at the valence edge: the band's two branches lie within 1 meV of each other. Near Γ they part by 2αk, with a linear coefficient α of 0.09 eV Å along [0 0 1] and next to nothing across it. The spins keep mostly to one axis, along [0 0 1]. Their component along it makes up 100% of their squared length, with each direction of k weighted by its splitting squared. Rashba's pattern makes up 0% of the spins' squared length, with the same weights.", "Spins at the conduction edge: the band's two branches lie 11 meV apart. The edge is a valley away from the k-points at which time reversal makes them meet, so it has no linear coefficient."]}, "run_times": {"this_property": ["r²SCAN+SOC single point with band energies (9 atoms, 72 k-points, with a search for the band edges over many further k-points): 11 s on 16 vCPUs (Intel Xeon)."]}}